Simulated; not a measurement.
{"formula": "CuMg14MnO16", "space_group": "Pmmm", "property": "electric field gradients and quadrupole couplings", "method": {"name": "r²SCAN+U (U = 1.7 eV on Mn)", "program": "dft", "known_error": "In our tests on 74 crystals, none a known magnet or with a U, 83 quadrupole couplings lay typically 10% from the measured ones, but small ones can be far off, and in four salts with nearly degenerate d orbitals Fe's Mössbauer splittings were mostly 1.6 to 3 times too large."}, "notes": ["The gradients are for atoms at rest. Vzz is the tensor's principal value of largest size. A coupling is the size of eQVzz/h, for the isotope's tabulated quadrupole moment Q (Stone, IAEA, INDC(NDS)-0833, 2021). A site's number counts its element's sites in the structure's order.", "The gradients are those of the magnetic state, whose order, uneven filling of the orbitals or slight distortion can give a site a gradient or an asymmetry that the structure's symmetry forbids. Where it makes a site's atoms differ, the largest is given. An NQR line leaves out the hyperfine field of that order, which would split it.", "The remaining notes are on the crystal's structure and ground state.", "r²SCAN binds monovalent Cu in oxides too weakly against divalent Cu and the metal, by about 0.1 eV for each Cu atom in our test against measurement. So it makes Cu₂O unstable against CuO and Cu, though the real one is stable.", "r²SCAN+U can choose the wrong magnetic order, or give one to a crystal that really has none."], "caution": "Some of these results are doubtful; see the notes after them.", "structure": {"cell": {"a": 4.207, "b": 8.424, "c": 8.485}, "sites": [["Cu", "1a", 0, 0, 0], ["Mg", "1c", 0, 0, 0.5], ["Mg", "1g", 0, 0.5, 0.5], ["Mg", "2o", 0.5, 0.2455, 0], ["Mg", "2p", 0.5, 0.249, 0.5], ["Mg", "2s", 0.5, 0, 0.2491], ["Mg", "2t", 0.5, 0.5, 0.253], ["Mg", "4u", 0, 0.2474, 0.2509], ["Mn", "1e", 0, 0.5, 0], ["O", "1b", 0.5, 0, 0], ["O", "1d", 0.5, 0, 0.5], ["O", "1f", 0.5, 0.5, 0], ["O", "1h", 0.5, 0.5, 0.5], ["O", "2m", 0, 0.2542, 0], ["O", "2n", 0, 0.2504, 0.5], ["O", "2q", 0, 0, 0.2575], ["O", "2r", 0, 0.5, 0.2558], ["O", "4v", 0.5, 0.2503, 0.2487]], "relaxed_in": "r²SCAN+U (U = 1.7 eV on Mn)", "starting_structure": "a calculated one from the Materials Project"}, "values": {"sites": {"Cu": {"Vzz_1e21_V_per_m2": -5.73, "asymmetry": 0.14, "Vzz_axis": "along c (towards a neighbouring O)", "isotope": "63Cu", "quadrupole_coupling_size_MHz": 30.5, "highest_NQR_line_MHz": 15.3}, "Mg1": {"Vzz_1e21_V_per_m2": -0.56, "asymmetry": 0.31, "isotope": "25Mg", "quadrupole_coupling_size_MHz": 2.69, "highest_NQR_line_MHz": 0.792}, "Mg2": {"Vzz_1e21_V_per_m2": -0.26, "asymmetry": 0.38, "isotope": "25Mg", "quadrupole_coupling_size_MHz": 1.25, "highest_NQR_line_MHz": 0.366}, "Mg3": {"Vzz_1e21_V_per_m2": -0.1, "asymmetry": 0.56, "isotope": "25Mg", "quadrupole_coupling_size_MHz": 0.479, "highest_NQR_line_MHz": 0.136}, "Mg4": {"Vzz_1e21_V_per_m2": 0.38, "asymmetry": 0.11, "isotope": "25Mg", "quadrupole_coupling_size_MHz": 1.85, "highest_NQR_line_MHz": 0.553}, "Mg5": {"Vzz_1e21_V_per_m2": 0.19, "asymmetry": 0.86, "isotope": "25Mg", "quadrupole_coupling_size_MHz": 0.905, "highest_NQR_line_MHz": 0.245}, "Mg6": {"Vzz_1e21_V_per_m2": 0.29, "asymmetry": 0.34, "isotope": "25Mg", "quadrupole_coupling_size_MHz": 1.41, "highest_NQR_line_MHz": 0.413}, "Mg7": {"Vzz_1e21_V_per_m2": 0.27, "asymmetry": 0.09, "isotope": "25Mg", "quadrupole_coupling_size_MHz": 1.28, "highest_NQR_line_MHz": 0.384}, "Mn": {"Vzz_1e21_V_per_m2": 0.98, "asymmetry": 0.75, "isotope": "55Mn", "quadrupole_coupling_size_MHz": 7.78, "highest_NQR_line_MHz": 2.14}, "O1": {"Vzz_1e21_V_per_m2": 5.61, "asymmetry": 0.03, "isotope": "17O", "quadrupole_coupling_size_MHz": 3.47, "highest_NQR_line_MHz": 1.04}, "O2": {"Vzz_1e21_V_per_m2": -0.36, "asymmetry": 0.5, "isotope": "17O", "quadrupole_coupling_size_MHz": 0.226, "highest_NQR_line_MHz": 0.065}, "O3": {"Vzz_1e21_V_per_m2": 3.5, "asymmetry": 0.11, "isotope": "17O", "quadrupole_coupling_size_MHz": 2.16, "highest_NQR_line_MHz": 0.648}, "O4": {"Vzz_1e21_V_per_m2": -0.29, "asymmetry": 0.59, "isotope": "17O", "quadrupole_coupling_size_MHz": 0.18, "highest_NQR_line_MHz": 0.051}, "O5": {"Vzz_1e21_V_per_m2": 4.41, "asymmetry": 0.05, "isotope": "17O", "quadrupole_coupling_size_MHz": 2.73, "highest_NQR_line_MHz": 0.819}, "O6": {"Vzz_1e21_V_per_m2": -0.31, "asymmetry": 0.45, "isotope": "17O", "quadrupole_coupling_size_MHz": 0.195, "highest_NQR_line_MHz": 0.056}, "O7": {"Vzz_1e21_V_per_m2": 1.53, "asymmetry": 0.02, "isotope": "17O", "quadrupole_coupling_size_MHz": 0.948, "highest_NQR_line_MHz": 0.284}, "O8": {"Vzz_1e21_V_per_m2": 0.75, "asymmetry": 0.08, "isotope": "17O", "quadrupole_coupling_size_MHz": 0.463, "highest_NQR_line_MHz": 0.139}, "O9": {"Vzz_1e21_V_per_m2": 0.16, "asymmetry": 0.02, "isotope": "17O", "quadrupole_coupling_size_MHz": 0.101, "highest_NQR_line_MHz": 0.03}}}, "ground_state": {"method": "r²SCAN+U", "program": "dft", "energy_above_hull_meV_per_atom": 32, "magnetic_order": "ferrimagnetic", "kind_of_order_is_decided_in_this_method": false}, "notes_on_the_results": {"notes": ["At Cu, a coarser mesh of k-points changes the gradient by 20%.", "By Löwdin's projections, Cu's d orbitals hold 9.53 electrons, and dxy + dx²−y² − (dxz + dyz)/2 − dz² is −0.14, with z along the axis of Vzz. These counts move charge from anions to cations, so they compare only between sites with like neighbours, and to about 0.03 electron. A positive imbalance makes Vzz more positive, but uneven p orbitals, which aren't counted, often outweigh it.", "At Mg1, Mg2, Mg3, Mg4, Mg5, Mg6, Mg7, Mn, O1, O2, O3, O4, O5, O6, O7, O8 and O9, a coarser mesh of k-points may change the gradient by up to a quarter, or by 0.04 × 10²¹ V/m² where it is small.", "Where the asymmetry is near 1, Vzz's sign and axis say little.", "The remaining notes are on the crystal's structure and ground state.", "The magnetic order is undecided, since the lowest states are too close to rank with confidence.", "The electrons with a U may settle in several states, and this is the lowest that a search found in this cell.", "The ground state's Fermi level lies about 1.1 eV below a gap of about 1.6 eV, with 1 hole between them for every 32 atoms.", "The crystal comes out as a metal with its U, which suits insulators: a U favours moments, and an order of charges or orbitals that would open a gap can be missed."]}, "run_times": {"this_property": ["r²SCAN+U single point with electric field gradients, 2 runs (32 atoms, spin-polarised): 43 s (192 k-points) and 66 s (350 k-points) on 16 vCPUs (AMD EPYC).", "r²SCAN+U single point (32 atoms, 720 k-points, spin-polarised): 2.5 min on 16 vCPUs (AMD EPYC).", "Together these used 69 vCPU-minutes."]}}